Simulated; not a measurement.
{"formula": "Rb2LiNp2S6", "space_group": "C2/m", "property": "altermagnetism and spin splitting", "method": {"name": "r²SCAN+rVV10", "program": "dft", "known_error": "Its classing of a given order agreed with a second analysis for all 137 antiferromagnets in our tests, so it is as sure as the calculated order and structure."}, "notes": ["These values belong to the calculated collinear order, which may well not be the real one, and another order would have others.", "The values leave out spin–orbit coupling.", "The remaining notes are on the crystal's structure and ground state.", "A partly filled 5f shell has several states in r²SCAN, and a calculation can end in one that is up to 0.1 eV per atom above the lowest, with another gap and another ranking of the magnetic orders.", "The moments on neptunium are the spins alone, without the orbital moment, which opposes the spin and is usually as large or larger. The real moments on neptunium, and their order, may be quite different, or they may vanish.", "r²SCAN puts the filled 5f levels of neptunium too high and the empty ones too low, so the real gap may be much wider than r²SCAN's.", "r²SCAN+rVV10 can choose the wrong magnetic order, or give one to a crystal that really has none."], "structure": {"cell": {"a": 6.926, "b": 11.821, "c": 7.935, "beta": 105.5}, "sites": [["Rb", "4g", 0, 0.1581, 0], ["Li", "2c", 0, 0, 0.5], ["Np", "4h", 0, 0.3326, 0.5], ["S", "4i", 0.2912, 0, 0.3187], ["S", "8j", 0.2306, 0.1753, 0.6866]], "relaxed_in": "r²SCAN+rVV10", "starting_structure": "a calculated one from the Alexandria database"}, "values": {"is_altermagnet": false, "largest_spin_moment_within_a_sphere_μB": 2.64}, "ground_state": {"method": "r²SCAN+rVV10", "program": "dft", "energy_above_hull_meV_per_atom": 82, "magnetic_order": "antiferromagnetic"}, "notes_on_the_results": {"notes": ["In the calculated order, spins are parallel out to 3.96 Å, and opposed in half of the Np–Np pairs at 3.98 Å. The real crystal's pattern can be another.", "It isn't an altermagnet, since a translation takes one spin's atoms to the other's, which makes the two spins' bands the same at every k-point. None of the orders that were searched is one."]}}